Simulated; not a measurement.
{"what": "The passage of one K atom through graphene with a six-atom hole (one ring) whose 6 rim atoms each carry one F.", "series": ["Metals through graphene with a six-atom hole (one ring) whose 6 rim atoms each carry one F (the metal changes)", "K through openings in graphene (the opening changes)"], "method": "Plane-wave PAW DFT in our DFT code, with a smooth cutoff about 570 eV, Gaussian smearing of 0.05 eV, a dipole correction and a search for lower electronic states at each minimum and top. Structures, and every value that names no other method, are from r²SCAN+rVV10 on a shifted 2×2 k-mesh, at its own lattice constant. The values of HSE06+rVV10, rev-vdW-DF2, RPBE are single points at those structures, and not their own minima or saddles. HSE06's rVV10 has our DFT code's own fitted damping. RPBE has no dispersion. Each value under energies includes the change that r²SCAN+rVV10 gave on a shifted 4×4 k-mesh. The periodic cell is neutral, with one guest, and the sheet free-standing, with no substrate, metal film or field. Energies are static, with no zero-point or thermal terms, and with collinear spin and no spin–orbit coupling.", "search": "The learned potential PET-MAD-S 1.6 proposed the structures: it dropped the atom on up to ten spots of each face (or of one, where they're alike) and put it at 16 random places in the sheet, all within 2.3 Å of the defect's middle, and relaxed 8 ways through, of which 2 had their minima relaxed in DFT. The minima and tops given here were then relaxed in r²SCAN+rVV10, with every atom free and the cell fixed, the tops by a climbing elastic band. The atom was also dropped into the widest channel in r²SCAN+rVV10 itself. The path is the lowest over all those hops, which may be joined through copies by symmetry. Hops that looked far lower than the highest weren't climbed. No path was tried on which the atom stays behind in place of one of the sheet's, so a lower route may exist. The landings and the path were chosen on the coarser k-mesh. In choosing the deepest minimum, two more within 0.15 eV of the lowest were also compared on the finer one.", "lab_check": "The barriers are unchecked, as we found no measured one for a metal's passage through a known opening. Against related measurements, mostly on supported sheets or bulk crystals, r²SCAN+rVV10 missed two of our marks. Taking a top under the free atom's energy plus 0.3 eV as passable, it gave 4 of 5 reported outcomes (3 of them inferred with DFT's help), but not the only one that was blocked, Au at bilayer silica. For K on graphene it gave a binding 46% (0.46 eV) stronger, and a height just over 7% lower, than those on graphite, against marks of 25% and 7%. It met our marks on 6 bond lengths in graphene's holes (1.2% off on average; 4 are EXAFS fits of N-doped carbon powders) and on adatoms' sites and magnetism (5 of 6 right, but not Co's site).", "known_errors": "The search can miss a lower path or minimum. A second one, with other random starts and twice the effort, moved 5 of 58 random cases' barriers by over 0.1 eV: one down by 0.4 eV (53%), and four up by 8 to 14%. Another learned potential led DFT to a barrier over 0.1 eV lower in 2 of 27 (by 4 to 5%), and to such a deeper minimum in 1 of 28 (by 7% of its binding). Cells about twice as large moved 10 barriers by 0.05 eV on average (1.5% of their mean, but 45% of the smallest), and their binding energies by up to 7%, though the cases that depend most on the k-mesh weren't among them. In 4 cases VASP, on the same structures, differed by up to 0.02 eV in the barrier (at most 8%) and up to 0.13 eV in the binding energy (29% of that one).", "definitions": "A minimum counts if the guest has pulled none of the sheet's atoms from its place and lies within 3.1 Å of the defect's axis, or else only where no other was found. A landing is the lowest such one that an atom dropped from that side relaxed into, which can lie within the sheet, or at which the proposed paths stopped at over 0.5 Å from the middle on that side, if the way from there has the same top. A barrier is the path's top over that landing, so it leaves out the energy to get away again afterwards. The binding energy is the free atom's and the empty sheet's, less that of the deepest minimum that counts, which needn't lie on the path. A height is over the sheet's middle plane, as that lies about the atom. The solid metal is bcc K.", "empty_sheet": {"cell": "C66F6", "unstrained_lattice_constant_A": 2.455, "faces_are_alike": true, "widest_straight_channel_radius_to_the_nuclei_A": 1.74, "buckling_A": 0.48, "cell_moment_muB": {"r²SCAN+rVV10": 0.0, "HSE06+rVV10": 0.0, "rev-vdW-DF2": 0.0, "RPBE": 0.0}, "work_function_of_the_upper_face_eV": 4.32, "about": "This is the lowest form that was found from starts near the plain cut. One whose atoms have hopped to other sites could be lower.", "largest_move_as_the_opening_relaxed_A": 0.26}, "free_atom_moment_muB": {"r²SCAN+rVV10": 1.0, "HSE06+rVV10": 1.0, "rev-vdW-DF2": 1.0, "RPBE": 1.0}, "energies": {"barrier_from_above_eV": {"r²SCAN+rVV10": 2.0, "HSE06+rVV10": 2.05, "rev-vdW-DF2": 1.85, "RPBE": 1.96}, "binding_energy_eV": {"r²SCAN+rVV10": 1.81, "HSE06+rVV10": 1.62, "rev-vdW-DF2": 1.59, "RPBE": 1.17}, "top_over_the_free_atom_eV": {"r²SCAN+rVV10": 0.19, "HSE06+rVV10": 0.42, "rev-vdW-DF2": 0.26, "RPBE": 0.79}, "deepest_minimum_over_the_solid_metal_eV": {"r²SCAN+rVV10": -0.89}, "top_over_the_solid_metal_eV": {"r²SCAN+rVV10": 1.11}, "deepest_minimum_over_an_adatom_on_the_perfect_sheet_eV": {"r²SCAN+rVV10": -0.35, "HSE06+rVV10": -0.29, "rev-vdW-DF2": -0.35, "RPBE": -0.28}, "top_over_an_adatom_on_the_perfect_sheet_eV": {"r²SCAN+rVV10": 1.65, "HSE06+rVV10": 1.76, "rev-vdW-DF2": 1.5, "RPBE": 1.68}}, "agreement": {"barrier_from_above": "The 4 functionals span 0.20 eV (10% of r²SCAN+rVV10's value), and agree on the sign.", "binding_energy": "The 4 functionals span 0.64 eV (35% of r²SCAN+rVV10's value), and agree on the sign.", "top_over_the_free_atom": "The 4 functionals span 0.60 eV (316% of r²SCAN+rVV10's value), and agree on the sign."}, "rates": {"about": "log₁₀ of the passages a second of an atom at the upper landing, by Arrhenius's law with an assumed, and not calculated, attempt frequency of 10¹³ per second. It leaves out getting away on the far side, and the atom's leaving by easier ways.", "at_100_C": {"r²SCAN+rVV10": -14.0, "HSE06+rVV10": -14.7, "rev-vdW-DF2": -12.0, "RPBE": -13.5, "spread_in_decades": 2.7}, "at_400_C": {"r²SCAN+rVV10": -2.0, "HSE06+rVV10": -2.3, "rev-vdW-DF2": -0.9, "RPBE": -1.7, "spread_in_decades": 1.5}}, "landing_from_above": {"height_A": 2.58, "nearest_neighbours_A": {"F": [2.47, 2.47, 2.47]}, "guest_hirshfeld_moment_muB": 0.0, "guest_bader_charge_e": 0.95, "largest_move_of_a_sheet_atom_A": 0.12, "cell_moment_muB": {"r²SCAN+rVV10": 0.0, "HSE06+rVV10": 0.0, "rev-vdW-DF2": 0.0, "RPBE": 0.0}, "work_function_of_the_upper_face_eV": 2.3}, "top_of_the_path": {"height_A": -0.02, "nearest_neighbours_A": {"F": [2.34, 2.34, 2.35, 2.35, 2.41, 2.42], "C": [2.71, 2.73]}, "guest_hirshfeld_moment_muB": 0.0, "guest_bader_charge_e": 0.88, "largest_move_of_a_sheet_atom_A": 2.54, "cell_moment_muB": {"r²SCAN+rVV10": 0.0, "HSE06+rVV10": 0.0, "rev-vdW-DF2": 0.0, "RPBE": 0.0}, "work_function_of_the_upper_face_eV": 3.66, "energy_of_bending_the_sheet_alone_eV": 1.98}, "path": {"about": "From above to below, in r²SCAN+rVV10, without the finer mesh. Energies count from the landing from above, and the images' include the smearing's entropy.", "steps": [{"minimum_eV": 0.0, "height_A": 2.58, "nearest_neighbours_A": {"F": [2.47, 2.47, 2.47]}}, {"hop": "climbed", "top_eV": 0.74, "images_height_A": [2.58, 2.59, 2.18, 1.98, 2.12], "images_eV": [0.0, 0.22, 0.74, 0.14, -0.01], "images_cell_moment_muB": [0.2, 0.0, 0.0, 0.7, 0.6]}, {"minimum_eV": -0.01, "height_A": 2.12, "nearest_neighbours_A": {"F": [2.58, 2.58, 2.62, 2.62]}}, {"hop": "climbed", "top_eV": 1.96, "images_height_A": [2.12, 2.16, 2.23, 2.25, 1.45, -0.02, -1.24, -2.27, -2.44], "images_eV": [-0.01, 0.27, 0.49, 0.39, 1.26, 1.97, 1.46, 0.38, 0.22], "images_cell_moment_muB": [0.6, 0.0, 0.0, 0.0, 0.0, 0.0, 0.1, 0.0, 0.0], "its_dips_relaxed": [{"minimum_eV": 0.21, "height_A": 2.45, "nearest_neighbours_A": {"F": [2.51, 2.53, 2.63]}}]}, {"minimum_eV": 0.22, "height_A": -2.44, "nearest_neighbours_A": {"F": [2.51, 2.54, 2.64]}}, {"hop": "not climbed, as it looked far lower than the highest"}, {"minimum_eV": -0.01, "height_A": -2.12, "nearest_neighbours_A": {"F": [2.58, 2.58, 2.62, 2.62]}}, {"hop": "a copy of another by symmetry", "top_eV": 0.74, "images_height_A": [-2.12, -1.98, -2.18, -2.59, -2.58], "images_eV": [-0.01, 0.14, 0.74, 0.22, 0.0], "images_cell_moment_muB": [0.6, 0.7, 0.0, 0.0, 0.2]}, {"minimum_eV": 0.0, "height_A": -2.58, "nearest_neighbours_A": {"F": [2.47, 2.47, 2.47]}}], "crosses_this_far_from_the_axis_A": 0.5, "higher_paths_tops_eV": [2.13]}, "structures": {"about": "Cartesian positions in Å, from r²SCAN+rVV10, of the guest and of 24 of the sheet's atoms about its way.", "cell": [[14.728, 0.0, 0.0], [-7.364, 12.755, 0.0], [0.0, 0.0, 14.0]], "empty": ["C -1.23 3.56 0.01", "C 0.00 2.94 0.24", "C 2.47 -2.84 0.01", "C 2.54 -1.47 0.24", "C 2.54 1.47 -0.24", "C 3.69 0.72 -0.01", "C 1.23 3.56 0.01", "C 2.47 2.84 -0.01", "C 3.69 -0.72 0.01", "C -3.69 0.72 -0.01", "C -2.47 -2.84 0.01", "C -1.23 -3.56 -0.01", "C -3.69 -0.72 0.01", "C -2.54 -1.47 0.24", "C -2.54 1.47 -0.24", "C -2.47 2.84 -0.01", "C 0.00 -2.94 -0.24", "C 1.23 -3.56 -0.01", "F -1.50 -0.87 0.82", "F -1.50 0.87 -0.82", "F 0.00 1.74 0.82", "F 1.50 0.87 -0.82", "F 1.50 -0.87 0.82", "F 0.00 -1.74 -0.82"], "landing_from_above": ["K 0.01 0.00 2.64", "C -1.23 3.56 0.02", "C 0.00 2.97 0.25", "C 2.47 -2.85 0.02", "C 2.57 -1.48 0.25", "C 2.54 1.47 -0.20", "C 3.69 0.72 0.00", "C 1.23 3.56 0.01", "C 2.47 2.84 0.00", "C 3.70 -0.71 0.01", "C -3.69 0.71 0.02", "C -2.47 -2.85 0.02", "C -1.23 -3.56 0.02", "C -3.70 -0.72 0.02", "C -2.57 -1.49 0.26", "C -2.54 1.47 -0.19", "C -2.47 2.84 0.02", "C 0.00 -2.93 -0.19", "C 1.23 -3.56 0.02", "F -1.54 -0.89 0.93", "F -1.47 0.85 -0.72", "F 0.01 1.77 0.92", "F 1.47 0.85 -0.74", "F 1.54 -0.88 0.91", "F 0.00 -1.70 -0.73"], "top_of_the_path": ["K 0.23 -0.45 -0.01", "C -1.23 3.56 -0.06", "C 0.03 2.99 0.05", "C 2.48 -2.87 -0.14", "C 2.60 -1.61 -0.75", "C 2.58 1.56 -0.80", "C 3.69 0.72 -0.64", "C 1.24 3.60 -0.26", "C 2.49 2.89 -0.40", "C 3.70 -0.74 -0.60", "C -3.74 0.72 0.25", "C -2.47 -2.84 0.64", "C -1.21 -3.57 0.60", "C -3.74 -0.71 0.40", "C -2.63 -1.45 0.80", "C -2.60 1.47 -0.06", "C -2.47 2.84 0.05", "C 0.10 -3.05 0.75", "C 1.25 -3.58 0.14", "F -1.68 -0.73 1.43", "F -1.62 0.80 -0.71", "F 0.12 1.79 0.68", "F 1.47 1.08 -1.42", "F 1.63 -1.32 -1.68", "F 0.33 -2.07 1.68"]}, "run_times": ["relaxation with r²SCAN+rVV10 in our DFT code (2 atoms): 4 s on 8 vCPUs (AMD EPYC).", "starting structures, relaxed by the learned potential PET-MAD-S 1.6 (72 atoms): 56 s on 4 vCPUs (AMD EPYC).", "r²SCAN+rVV10 relaxations in our DFT code, with searches for lower electronic states, 18 runs (72 to 73 atoms): 156 to 448 s each on 16 vCPUs (AMD EPYC, AMD EPYC 9755, Intel Xeon).", "a search for resting places and paths, by the learned potential PET-MAD-S 1.6 (73 atoms): 545 s on 8 vCPUs (Intel Xeon).", "r²SCAN+rVV10 climbing elastic band in our DFT code, with a search for lower electronic states at its top, 3 runs (73 atoms): 1,627 to 2,037 s each on 16 vCPUs (AMD EPYC, Intel Xeon).", "single points in our DFT code, with searches for lower electronic states, by r²SCAN+rVV10, rev-vdW-DF2, RPBE, 6 runs (1 to 73 atoms): 86 to 1,461 s each on 16 vCPUs (AMD EPYC, AMD EPYC 9755, Intel Xeon, Intel Xeon Platinum 8488C).", "HSE06+rVV10 single point in our DFT code, started from r²SCAN+rVV10's, with searches for lower electronic states, 3 runs (72 to 73 atoms): 41 to 44 s each on one H100.", "single points in our DFT code, with searches for lower electronic states, by r²SCAN+rVV10 (72 atoms): 370 s on 16 vCPUs (Intel Xeon).", "HSE06+rVV10 single point in our DFT code, started from r²SCAN+rVV10's, with searches for lower electronic states (1 atoms): 17 s on one H200.", "r²SCAN+rVV10 relaxation of the solid metal in our DFT code (1 atoms): 26 s on 8 vCPUs (Intel Xeon)."]}